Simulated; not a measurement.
{"title": "Hydrogen abstraction by a radical, on α-cristobalite SiO₂(101) with 4.9 single silanols per nm²: first GaMe₃ binds at O–H and loses Me as CH₄; and in this step the radical NH₂ takes a hydrogen from the grafted group's Me", "sort": "hydrogen abstraction by a radical", "process": "Steps of this sort occur in a plasma's half-cycle of atomic layer deposition. These molecules and this surface are one of many combinations that were calculated for comparison, and need not be a working process.", "equation": "O–GaMe₂* + NH₂ → O–GaMe(CH₂)* + NH₃", "notation": "A star marks what is bound to the surface. The atoms before a grafted atom count the surface's hydrogens that its ligands have taken, and it may be bonded to more. Me is methyl.", "surface": "α-cristobalite SiO₂(101) with 4.9 single silanols per nm², carrying the product of O–H* + GaMe₃ → O–GaMe₂* + CH₄. Its Ga atom is bonded to one O and one OH of the face's own", "molecules": ["GaMe₃, trimethylgallium (TMGa)", "NH₂, amino radical"], "series": [{"series": "on several surfaces: first GaMe₃ binds at X–H and loses Me as CH₄; and in this step the radical NH₂ takes a hydrogen from the grafted group's Me", "what_changes": "the surface", "here": "α-cristobalite SiO₂(101) with 4.9 single silanols per nm²"}, {"series": "on α-cristobalite SiO₂(101) with 4.9 single silanols per nm²: first MMe₃ binds at O–H and loses Me as CH₄; and in this step the radical NH₂ takes a hydrogen from the grafted group's Me", "what_changes": "the central atom M", "here": "Ga"}, {"series": "on α-cristobalite SiO₂(101) with 4.9 single silanols per nm²: first GaL₃ binds at O–H and loses L as HL; and in this step the radical NH₂ takes a hydrogen from the grafted group's L", "what_changes": "the ligand L", "here": "Me"}, {"series": "on α-cristobalite SiO₂(101) with 4.9 single silanols per nm²: first GaMe₃ binds at O–H and loses Me as CH₄; and in this step the radical R takes a hydrogen from the grafted group's Me", "what_changes": "the radical R", "here": "NH₂"}], "method": {"slab": "The slab was cut from the bulk crystal, with two sheets of tetrahedra. Its lowest layers are held at the bulk's places, and their cut bonds are capped with H. Its top was annealed with the learned potential PET-MAD-S 1.6, and r²SCAN+rVV10 then chose among several forms. The cell has r²SCAN+rVV10's own lattice constants. For this record DFT relaxed all but the 40 held atoms of the slab's 120 (GaSi₃₂C₂H₂₁O₆₄), in a periodic cell of 12.86 by 12.86 Å at 99° (1.63 nm²) that is 25 Å high. Any DFT that went into making the slab beforehand, as for its lattice constants, was done in our DFT code, another plane-wave PAW code.", "dft": "Plane-wave PAW DFT in VASP 6.6.1, with a cutoff of 500 eV, the Γ point alone, Gaussian smearing of 0.01 eV and a dipole correction. Each gas is one molecule in a box, at the same cutoff. The PAW datasets are VASP's C_GW_new, Ga_d, H_GW, N_GW_new, O_GW_new and Si, whose projectors are applied in real space on slabs. Structures were converged on r²SCAN+rVV10's own forces, to 0.03 eV/Å unless a doubt says otherwise, by our optimiser, in which a learned potential only chooses the next point. Each energy is then a single point from a fresh start, with its total moment held at a whole number. Where a closed shell on a slab had orbitals that polarise easily, or a narrow gap, a start with opposed moments was tried too, and a triplet if that won, if the gap was narrow or, in r²SCAN+rVV10, if one atom had filled and empty levels close together. A molecule with a small gap was tried at other total moments. Other methods began from r²SCAN+rVV10's moments, and on a slab kept an open shell's total. The lowest state is given, and that search can miss a lower one. The values in HSE06-D3(BJ), rev-vdW-DF2 and RPBE are such single points on r²SCAN+rVV10's structures, and not those methods' own minima or saddles. RPBE has no dispersion term, so can put a state that dispersion binds, as it does a large adsorbed molecule, far too high. Short launches in RPBE start each run, seed its spins, and print the charges of r²SCAN+rVV10's orbitals, which they then hold still. Their energies and forces, of which VASP can warn, aren't used.", "search": "The radical was set down by rule at the 2 most open sites, and the path was sought in DFT from there, with no wider search. Each saddle has a negative curvature in DFT, and was followed down on both sides. Another path, or another reaction altogether, may exist.", "zero_point_terms": "They are harmonic, from the vibrations of 8 atoms at and around the reacting bonds, with all the others held. Each is for r²SCAN+rVV10's own states, and needn't suit a method whose value is between others. DFT's are from central differences of 0.03 Å, which soften the turning of an X–H, so that a free H₂'s or HF's reads up to about 200i cm⁻¹. "}, "known_errors": ["This sort of step hasn't been checked against measurements. Where 17 of our saddles' energies from the gas were set against experiments, mostly for small molecules on silicon and metals, r²SCAN+rVV10 was off by 0.38 eV on average (70% of their mean size), and too low in 16. On the same structures the error was 0.30 eV (55%) in rev-vdW-DF2, 0.28 eV (51%) in RPBE. These checks, and any counts of repeated searches, are from calculations in our DFT code, another code. On our DFT code's structures for 81 cases, VASP's barriers and energies differed from that code's by a mean 0.016 eV in r²SCAN+rVV10 (1.4% of their mean size), by 0.009 eV or less in HSE06-D3(BJ) and RPBE (under 1%), and by 0.031 eV in rev-vdW-DF2 (3%). In the 38 quickest of 64 cases that were repeated whole, r²SCAN+rVV10's values differed by a median 0.013 eV (1%). But three of those searches ended with another path or site, and had values up to fourfold, or 1.5 eV, apart.", "In our DFT code, a finer k-mesh moved barriers and reaction energies by under 0.01 eV on average (under 1%), and by 0.17 eV at most.", "Energies are electronic ones, extrapolated to no smearing, with no zero-point, thermal or entropy terms and no spin–orbit coupling. They hold for this slab and coverage, and the slab's size wasn't varied for this case."], "doubts": ["Some of these results are doubtful; see the notes after them."], "reacting_bonds": {"site_and_mechanism": "from a CH₃ bonded to one Ga", "bonds_to_form": ["N121–H114"], "bonds_to_break": ["C113–H114"]}, "outcome": "One saddle was found on the path.", "values": [{"quantity": "barrier", "definition": "The energy of the saddle less that of the path's start.", "eV": {"r²SCAN+rVV10": 0.65, "HSE06-D3(BJ)": 0.68, "rev-vdW-DF2": 0.49, "RPBE": 0.53}, "agreement": "The slab's 3 methods with dispersion span 0.19 eV, or 29% of r²SCAN+rVV10's value.", "zero_point_term_to_add_eV": {"r²SCAN+rVV10": -0.1}}, {"quantity": "saddle's energy from the gas", "definition": "The energy of the saddle less that of the reactants apart. It's negative where the saddle lies below the gas's level.", "eV": {"r²SCAN+rVV10": 0.09, "HSE06-D3(BJ)": 0.15, "rev-vdW-DF2": -0.03, "RPBE": 0.28}, "agreement": "The slab's 3 methods with dispersion lie on both sides of zero, and span 0.18 eV. RPBE, without dispersion, has the same sign as r²SCAN+rVV10.", "zero_point_term_to_add_eV": {"r²SCAN+rVV10": -0.01}}, {"quantity": "reverse barrier", "definition": "The energy of the saddle less that of the path's end.", "eV": {"r²SCAN+rVV10": 1.06, "HSE06-D3(BJ)": 1.11, "rev-vdW-DF2": 0.93, "RPBE": 0.97}, "agreement": "The slab's 3 methods with dispersion span 0.18 eV, or 17% of r²SCAN+rVV10's value.", "zero_point_term_to_add_eV": {"r²SCAN+rVV10": -0.16}}, {"quantity": "largest rise", "definition": "Each method's own largest rise from one state to a later one, between the reactants and the products, among the states that it calculated. In r²SCAN+rVV10 it's from the path's end to the products apart.", "eV": {"r²SCAN+rVV10": 0.67, "HSE06-D3(BJ)": 0.68, "rev-vdW-DF2": 0.64, "RPBE": 0.53}, "agreement": "The slab's 3 methods with dispersion span 0.04 eV, or 6% of r²SCAN+rVV10's value.", "zero_point_term_to_add_eV": {"r²SCAN+rVV10": -0.09}}, {"quantity": "adsorption energy", "definition": "The energy of the path's start less that of the reactants apart. It's negative where the gas binds, before it reacts. That state is only where the aimed path led, and no other place was searched.", "eV": {"r²SCAN+rVV10": -0.55, "HSE06-D3(BJ)": -0.53, "rev-vdW-DF2": -0.52, "RPBE": -0.24}, "agreement": "The slab's 3 methods with dispersion agree on the sign, and span 0.03 eV, or 5% of r²SCAN+rVV10's value. RPBE, without dispersion, has the same sign as r²SCAN+rVV10.", "zero_point_term_to_add_eV": {"r²SCAN+rVV10": 0.09}}, {"quantity": "reaction energy", "definition": "The energy of the products apart less that of the reactants apart. It's negative where the step releases energy. The surface after was relaxed from this path's end, and may not be in its lowest form.", "eV": {"r²SCAN+rVV10": -0.3, "HSE06-D3(BJ)": -0.3, "rev-vdW-DF2": -0.32, "RPBE": -0.32}, "agreement": "The slab's 3 methods with dispersion agree on the sign, and span 0.02 eV, or 7% of r²SCAN+rVV10's value. RPBE, without dispersion, has the same sign as r²SCAN+rVV10.", "zero_point_term_to_add_eV": {"r²SCAN+rVV10": 0.06}}, {"quantity": "reaction energy before anything leaves", "definition": "The energy of the path's end less that of the reactants apart.", "eV": {"r²SCAN+rVV10": -0.97, "HSE06-D3(BJ)": -0.96, "rev-vdW-DF2": -0.97, "RPBE": -0.69}, "agreement": "The slab's 3 methods with dispersion agree on the sign, and span 0.01 eV, or 1% of r²SCAN+rVV10's value. RPBE, without dispersion, has the same sign as r²SCAN+rVV10.", "zero_point_term_to_add_eV": {"r²SCAN+rVV10": 0.15}}, {"quantity": "desorption energy of what leaves", "definition": "The energy of the products apart less that of the path's end. It includes the surface's relaxation afterwards, and no barrier to it was searched for.", "eV": {"r²SCAN+rVV10": 0.67, "HSE06-D3(BJ)": 0.66, "rev-vdW-DF2": 0.64, "RPBE": 0.37}, "agreement": "The slab's 3 methods with dispersion agree on the sign, and span 0.03 eV, or 4% of r²SCAN+rVV10's value. RPBE, without dispersion, has the same sign as r²SCAN+rVV10.", "zero_point_term_to_add_eV": {"r²SCAN+rVV10": -0.09}}], "rate_constants": {"about": "log₁₀ of rates in s⁻¹ over one saddle at one site, by harmonic transition-state theory. Each takes its method's energies, and r²SCAN+rVV10's quantum vibrations of the atoms that the zero-point terms cover, with those under 50 cm⁻¹ raised to that. The spread is that of the methods with dispersion. It isn't the whole error, since tunnelling, other paths, anharmonic motion and the other atoms' entropy are left out. None is given where a barrier is too low for the theory, or from a molecule that the method binds by under 3kT. They haven't been checked against measurements, and aren't rates of growth or etching.", "tables": [{"of": "From the gas over the saddle. It's for a free site and an ideal gas at 1 Torr, and holds while adsorbed molecules mostly desorb again. None is given where they would mostly fill the site.", "rates": [{"celsius": 100, "log10_per_second": {"r²SCAN+rVV10": 1.7, "HSE06-D3(BJ)": 0.9, "rev-vdW-DF2": 3.4, "RPBE": -0.9}, "spread_in_decades": 2.5}, {"celsius": 200, "log10_per_second": {"r²SCAN+rVV10": 1.9, "HSE06-D3(BJ)": 1.3, "rev-vdW-DF2": 3.2, "RPBE": -0.1}, "spread_in_decades": 1.9}, {"celsius": 300, "log10_per_second": {"r²SCAN+rVV10": 2.1, "HSE06-D3(BJ)": 1.5, "rev-vdW-DF2": 3.2, "RPBE": 0.4}, "spread_in_decades": 1.7}, {"celsius": 400, "log10_per_second": {"r²SCAN+rVV10": 2.2, "HSE06-D3(BJ)": 1.8, "rev-vdW-DF2": 3.2, "RPBE": 0.8}, "spread_in_decades": 1.4}]}, {"of": "From the path's start over the saddle. The molecule can desorb instead, so this doesn't rank gases by how readily they react.", "rates": [{"celsius": 100, "log10_per_second": {"r²SCAN+rVV10": 4.9, "HSE06-D3(BJ)": 4.4, "rev-vdW-DF2": 7.1, "RPBE": 6.5}, "spread_in_decades": 2.7}, {"celsius": 200, "log10_per_second": {"r²SCAN+rVV10": 6.5, "HSE06-D3(BJ)": 6.1, "rev-vdW-DF2": 8.2, "RPBE": 7.7}, "spread_in_decades": 2.1}, {"celsius": 300, "log10_per_second": {"r²SCAN+rVV10": 7.5, "HSE06-D3(BJ)": 7.1, "rev-vdW-DF2": 8.9, "RPBE": 8.5}, "spread_in_decades": 1.8}, {"celsius": 400, "log10_per_second": {"r²SCAN+rVV10": 8.2, "HSE06-D3(BJ)": 7.9, "rev-vdW-DF2": 9.4, "RPBE": null}, "spread_in_decades": 1.5}]}, {"of": "Backwards from the path's end over the saddle. The molecule can desorb instead, so this doesn't rank gases by how readily they react.", "rates": [{"celsius": 100, "log10_per_second": {"r²SCAN+rVV10": 0.4, "HSE06-D3(BJ)": -0.3, "rev-vdW-DF2": 2.1, "RPBE": 1.6}, "spread_in_decades": 2.4}, {"celsius": 200, "log10_per_second": {"r²SCAN+rVV10": 3.0, "HSE06-D3(BJ)": 2.5, "rev-vdW-DF2": 4.3, "RPBE": 3.9}, "spread_in_decades": 1.8}, {"celsius": 300, "log10_per_second": {"r²SCAN+rVV10": 4.7, "HSE06-D3(BJ)": 4.2, "rev-vdW-DF2": 5.8, "RPBE": 5.4}, "spread_in_decades": 1.6}, {"celsius": 400, "log10_per_second": {"r²SCAN+rVV10": 5.9, "HSE06-D3(BJ)": 5.5, "rev-vdW-DF2": 6.8, "RPBE": 6.5}, "spread_in_decades": 1.3}]}]}, "notes": ["A separate search over sites and conformers found no product of this equation alone that lies more than 0.05 eV below this path's.", "HSE06-D3(BJ)'s exact exchange is on VASP's coarser grid (PRECFOCK = Fast). "], "states": {"about": "All of these are r²SCAN+rVV10's, unless a key names another method. An atom's number is its place in the cell, and a bonded neighbour is any atom within about 1.3 times the sum of the covalent radii, which at a saddle can be a mere contact. Energies count from the surface before the step, with any arriving gas far away. An imaginary wavenumber is from DFT's curvature along a direction that the optimiser's model gave, so its size is roughly a lower limit. Stiff vibrations are the harmonic ones above 1300 cm⁻¹, of the atoms around the reacting bonds alone. An atom's moment is that within its Voronoi cell. A slab's gap and edges are those of the whole thin slab at its k-points, surface states and underside included, so they aren't the material's own. Where a molecule has no bound empty level, its LUMO is a state of its box. The dipole is the whole cell's, and is positive where its positive end is on top. Bader's charges are from VASP's smooth valence density, in basins that critic2 found, and in tests lay up to 0.23 e from those of our DFT code (about 6% of Si's, and 10% of H's). ", "in_order": [{"state": "the surface before the step", "is": "a minimum", "lengths_Å": {"C113–H114": 1.09}, "stiff_vibrations_per_cm": [1439, 1442, 3028, 3107, 3129], "bonded_neighbours_Å": {"C113": "H116 1.09, H115 1.09, H114 1.09, Ga112 1.95", "H114": "C113 1.09"}, "bader_charges_e": {"C113": -0.39, "H114": -0.01}, "gap_eV": {"r²SCAN+rVV10": 5.27, "HSE06-D3(BJ)": 6.05}, "band_edges_from_the_vacuum_eV": {"r²SCAN+rVV10": {"highest_filled": -6.75, "lowest_empty": -1.49}, "HSE06-D3(BJ)": {"highest_filled": -7.37, "lowest_empty": -1.32}}, "dipole_e_Å": 0.03}, {"state": "the arriving gas", "is": "a molecule of NH₂", "stiff_vibrations_per_cm": [1527, 3339, 3430], "bonded_neighbours_Å": {"N121": "H122 1.03, H123 1.03"}, "bader_charges_e": {"N121": -0.76}, "moments_muB": {"molecule": 1.0, "N121": 0.86}, "homo_lumo_gap_eV": {"r²SCAN+rVV10": 3.94, "HSE06-D3(BJ)": 5.16}}, {"state": "the path's start", "is": "a minimum", "energy_eV": -0.55, "lengths_Å": {"N121–H114": 4.45, "C113–H114": 1.09}, "stiff_vibrations_per_cm": [1441, 1441, 1526, 3027, 3105, 3126, 3363, 3456], "bonded_neighbours_Å": {"C113": "H116 1.09, H115 1.09, H114 1.09, Ga112 1.95", "H114": "C113 1.09", "N121": "H123 1.03, H122 1.03"}, "bader_charges_e": {"C113": -0.33, "H114": -0.07, "N121": -0.85, "sum over the atoms from the gas": 0.04}, "moments_muB": {"cell": 1.0, "N121": 0.85}, "gap_eV": {"r²SCAN+rVV10": 2.38, "HSE06-D3(BJ)": 3.44}, "dipole_e_Å": 0.13}, {"state": "the saddle", "is": "a saddle", "energy_eV": 0.09, "lengths_Å": {"N121–H114": 1.32, "C113–H114": 1.28}, "angles_deg": {"C113–H114–N121": 165}, "imaginary_wavenumber_per_cm": 1338, "stiff_vibrations_per_cm": [1380, 1414, 1537, 3072, 3151, 3375, 3462], "bonded_neighbours_Å": {"C113": "H116 1.09, H115 1.09, H114 1.28, Ga112 1.94", "H114": "C113 1.28, N121 1.32", "N121": "H122 1.02, H123 1.02, H114 1.32"}, "bader_charges_e": {"C113": -0.48, "H114": 0.26, "N121": -0.99}, "moments_muB": {"cell": 1.0, "N121": 0.48, "C113": 0.29}, "gap_eV": {"r²SCAN+rVV10": 2.23, "HSE06-D3(BJ)": 3.17}, "dipole_e_Å": 0.1}, {"state": "the path's end", "is": "a minimum", "energy_eV": -0.97, "lengths_Å": {"N121–H114": 1.02, "C113–H114": 4.54}, "stiff_vibrations_per_cm": [1364, 1653, 1666, 3097, 3196, 3429, 3532, 3561], "bonded_neighbours_Å": {"C113": "H115 1.09, H116 1.09, Ga112 1.92", "H114": "N121 1.02", "N121": "H123 1.01, H122 1.02, H114 1.02"}, "bader_charges_e": {"C113": -0.46, "H114": 0.46, "N121": -1.29}, "moments_muB": {"cell": 1.0, "C113": 0.77}, "gap_eV": {"r²SCAN+rVV10": 3.13, "HSE06-D3(BJ)": 3.86}, "dipole_e_Å": 0.29}, {"state": "the surface after the step", "is": "a minimum", "stiff_vibrations_per_cm": [1365, 3098, 3197], "bonded_neighbours_Å": {"C113": "H115 1.09, H116 1.09, Ga112 1.92"}, "bader_charges_e": {"C113": -0.42}, "moments_muB": {"cell": 1.0, "C113": 0.77}, "gap_eV": {"r²SCAN+rVV10": 3.12, "HSE06-D3(BJ)": 3.86}, "band_edges_from_the_vacuum_eV": {"r²SCAN+rVV10": {"highest_filled": -5.97, "lowest_empty": -2.85}, "HSE06-D3(BJ)": {"highest_filled": -6.46, "lowest_empty": -2.6}}, "dipole_e_Å": 0.02}, {"state": "the leaving gas", "is": "a molecule of NH₃", "lengths_Å": {"N121–H114": 1.01}, "stiff_vibrations_per_cm": [1665, 1666, 3452, 3574, 3577], "bonded_neighbours_Å": {"H114": "N121 1.01", "N121": "H114 1.01, H123 1.01, H122 1.01"}, "bader_charges_e": {"H114": 0.42, "N121": -1.24}, "homo_lumo_gap_eV": {"r²SCAN+rVV10": 6.21, "HSE06-D3(BJ)": 6.75}}]}, "structures": {"about": "Positions in Å of the reacting groups and the atoms that hold them, with the vacuum along +z. The slab is periodic in its plane, so two bonded atoms may be printed a cell apart. The minima and saddles are r²SCAN+rVV10's.", "the path's start": "Ga112 2.75 11.36 15.19; C113 2.84 9.54 15.85; H114 1.99 9.35 16.50; H115 3.75 9.36 16.43; H116 2.81 8.82 15.03; N121 -1.99 7.84 15.20; H122 -1.31 8.52 14.87; H123 -1.43 7.01 15.46", "the saddle": "Ga112 2.66 11.35 15.19; C113 2.70 9.50 15.75; H114 1.45 9.21 15.66; H115 2.99 9.30 16.78; H116 3.20 8.80 15.08; N121 0.28 8.59 15.62; H122 0.52 7.83 14.98; H123 0.28 8.14 16.54", "the path's end": "Ga112 2.71 11.30 15.18; C113 2.86 9.46 15.71; H114 -1.50 8.50 14.87; H115 3.42 9.13 16.58; H116 2.39 8.65 15.15; N121 -2.11 7.89 15.41; H122 -1.71 6.95 15.35; H123 -2.04 8.19 16.38"}, "notes_on_the_results": {"doubts": ["Another proposed path, which might be lower, came to nothing in DFT. It reacted in another way first.", "The radical takes a hydrogen bond from a surface OH at the path's start, but not at its top saddle. "]}, "run_times": ["search for the lowest product with the learned potential PET-MAD and D3(BJ), 2 runs (123 to 125 atoms): 265 to 633 s each on 16 vCPUs (AMD EPYC, Intel Xeon).", "first guesses at the step's saddles with the learned potential PET-MAD and D3(BJ) (125 atoms): 324 s on 16 vCPUs (Intel Xeon).", "relaxations with a learned potential, and not DFT (120 atoms): 46 s on one shared H100.", "checks of the proposed structures with the learned potential PET-MAD and D3(BJ) (125 atoms): 81 s on 8 vCPUs (AMD EPYC).", "r²SCAN+rVV10 relaxation in VASP, with the learned potential PET-MAD choosing the steps, 11 runs (112 to 120 atoms): 387 to 1,974 s each on 32 vCPUs (AMD EPYC, Intel Xeon).", "r²SCAN+rVV10 single point in VASP, after a rough start in RPBE, 14 runs (112 to 123 atoms): 318 to 782 s each on 32 vCPUs (AMD EPYC, Intel Xeon).", "r²SCAN+rVV10 relaxation of a molecule in VASP, with the learned potential PET-MAD choosing the steps, 3 runs (3 to 13 atoms): 119 to 440 s each on 8 vCPUs (AMD EPYC, Intel Xeon).", "r²SCAN+rVV10 single point of a molecule in VASP, after a rough start in RPBE, 3 runs (3 to 13 atoms): 121 to 290 s each on 8 vCPUs (AMD EPYC).", "r²SCAN+rVV10 search for saddles and their ends in VASP, with the learned potential PET-MAD choosing the steps (123 atoms): 27,500 s on 32 vCPUs (AMD EPYC).", "rev-vdW-DF2 single point of a molecule in VASP, after a rough start in RPBE, 2 runs (3 to 4 atoms): 33 to 164 s each on 8 vCPUs (AMD EPYC, Intel Xeon).", "RPBE single point of a molecule in VASP, after a rough start in RPBE, 2 runs (3 to 4 atoms): 16 to 84 s each on 8 vCPUs (AMD EPYC, Intel Xeon).", "HSE06-D3(BJ) single point of a molecule in VASP, after a rough start in RPBE, 2 runs (3 to 4 atoms): 31 to 76 s each on 8 vCPUs (AMD EPYC).", "rev-vdW-DF2 single point in VASP, after a rough start in RPBE, 5 runs (119 to 123 atoms): 244 to 743 s each on 16 vCPUs (AMD EPYC, Intel Xeon).", "RPBE single point in VASP, after a rough start in RPBE, 5 runs (119 to 123 atoms): 302 to 719 s each on 16 vCPUs (AMD EPYC, Intel Xeon).", "HSE06-D3(BJ) single point in VASP, after a rough start in RPBE, 5 runs (119 to 123 atoms): 396 to 734 s each on 32 vCPUs (AMD EPYC, Intel Xeon).", "r²SCAN+rVV10 force constants by finite differences in VASP, 5 runs (119 to 123 atoms): 2,947 to 10,016 s each on 32 vCPUs (AMD EPYC, Intel Xeon).", "r²SCAN+rVV10 force constants by finite differences in VASP, 2 runs (3 to 4 atoms): 669 to 2,277 s each on 8 vCPUs (AMD EPYC)."]}